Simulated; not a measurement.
{"formula": "Ca2MgSbAs", "space_group": "Cmc2_1", "property": "spin–orbit splittings at the band edges", "method": {"name": "r²SCAN with spin–orbit coupling", "program": "dft", "known_error": "In our tests on 11 semiconductors with no atom heavier than tellurium, r²SCAN's split-off energies were typically 5% under the measured ones (in Carrier and Wei, arXiv:cond-mat/0403409), while its gaps are usually too narrow, and its spin splittings have had only one test against measurement (Sakano et al., arXiv:1205.3005)."}, "notes": ["The bands, and so the gap, were made self-consistent with spin–orbit coupling, with no atom moved.", "Coordinates of k are in the reciprocal axes of the conventional cell.", "The remaining notes are on the crystal's structure and ground state.", "The gap in r²SCAN+rVV10 is typically 20 to 30% too narrow, by our tests.", "With spin–orbit coupling a gap in r²SCAN+rVV10 is usually too narrow, so it needn't be nearer the real one than the gap without."], "caution": "Some of these results are doubtful; see the notes after them.", "structure": {"cell": {"a": 4.403, "b": 16.458, "c": 7.62}, "sites": [["Ca", "4a", 0, 0.0389, 0], ["Ca", "4a", 0, 0.2107, 0.368], ["Mg", "4a", 0, 0.4003, 0.1655], ["Sb", "4a", 0, 0.4319, 0.7937], ["As", "4a", 0, 0.1758, 0.7544]], "relaxed_in": "r²SCAN+rVV10", "starting_structure": "a calculated one from the Open Quantum Materials Database"}, "values": {"r²SCAN_gap_without_the_coupling_eV": 1.39, "r²SCAN_gap_with_the_coupling_eV": 1.27, "valence_top_at": "near k = (0.01, 0.01, 0)", "conduction_bottom_at": "zone-boundary point k = (0, 1, 0)", "valence_spin_splitting_meV": 16, "valence_spin_splitting_coefficient_α_eV_Å": 0.43, "conduction_spin_splitting_meV": 0, "conduction_spin_splitting_coefficient_α_eV_Å": "under 0.05"}, "ground_state": {"method": "r²SCAN+rVV10", "program": "dft", "energy_above_hull_meV_per_atom": 11, "magnetic_order": "none"}, "notes_on_the_results": {"notes": ["Without the coupling, the valence edge at Γ has three levels within 139 meV. With it, the second pair of levels there lies 102 meV lower than the first, and the third 391 meV lower. The closest fit to one threefold level has a split-off energy of 324 meV. That doesn't count as a value, since without the coupling another level lies only 298 meV beyond them, and may be among those pairs.", "Without the coupling, the conduction edge isn't a threefold level that lies clear of the other bands, so it gets no split-off energy.", "Spins at the valence edge: the band's two branches lie 16 meV apart. The edge lies 0.021 Å⁻¹ from Γ, where time reversal makes them meet, and 3.9 meV higher than the band there. Near Γ they part by 2αk, with a linear coefficient α of 0.43 eV Å along [1 0 0], 0.12 along [0 1 0], and next to nothing at right angles to both. The spins keep mostly to one axis, along [0 1 0]. Their component along it makes up 95% of their squared length, with each direction of k weighted by its splitting squared. Rashba's pattern makes up 27% of the spins' squared length, with the same weights.", "Spins at the conduction edge: the band's two branches lie within 1 meV of each other. Near the zone-boundary point k = (0, 1, 0) they have no splitting that is linear in k, or one with a coefficient under 0.05 eV Å. The fit gives about 0.019, which is too small to be resolved here."]}, "run_times": {"this_property": ["r²SCAN single point, 2 runs (10 atoms): 14 s (45 k-points) and 16 s (160 k-points) on 4 vCPUs (AMD EPYC).", "r²SCAN single point with band energies, 2 runs (10 atoms, 45 k-points): 11 s (bands at 8 k-points) and 18 s (bands at 45 k-points) on 4 vCPUs (AMD EPYC).", "r²SCAN+SOC single point with band energies (10 atoms, 45 k-points, with a search for the band edges over many further k-points): 46 s on 16 vCPUs (AMD EPYC).", "Together these used 16 vCPU-minutes."]}}